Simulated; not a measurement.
{"property": "migration barrier of a dopant or an impurity", "host": "InP", "host_structure": "zinc-blende", "guest": "Cr", "defect": "interstitial Cr", "charge": 1, "unpaired_electrons": 5, "choice_of_charge": "A rough first look in r²SCAN tried the charges +3, +2, +1 and 0, and set aside 0, for which it had no lowest form that held its carriers. This one was taken as the lowest of the rest over part of the gap. It needn't be the stable one at a given Fermi level.", "definition": "The highest point of the lowest path that was found on which the guest can travel without end in at least one direction, counted from the defect's lowest form (a form is a relaxed local minimum), at a fixed charge and spin. As for diffusion in equilibrium, the path needn't pass through that form, though a guest that starts there has to get out of it first. The guest may take a host atom's site while that atom stays beside it (within 3.3 Å for the lowest form, unless the path has a lower one, and about 4.7 Å on the way, or 0.3 Å more in the larger cell). It leaves out the energy to form the defect, and any trapping at others.", "method": "Plane-wave PAW DFT in our DFT code, on the host's r²SCAN lattice, with the supercell fixed and all atoms free. Forms were relaxed from many starts and joined by climbing-image elastic bands, in r²SCAN at 420 eV, in 64 sites with 2×2×2 k-points. The search then went on from its low forms and hops in 216 sites with one mean-value k-point. In all it took 38 relaxations and 7 bands in r²SCAN. r²SCAN's barrier is from single points on the deciding structures, at 520 eV with 2×2×2 k-points. HSE06's adds to each of those the change from r²SCAN to HSE06 in the 64-site cell, where both relaxed the forms and the bands. HSE06 had no search of its own. The number of unpaired electrons was held, and a path on which it changes could be lower. A charged cell has a uniform background, and no correction, which would nearly cancel in a barrier. There is no zero-point, thermal, spin–orbit or added dispersion term.", "known_errors": "Against measured barriers of interstitials, r²SCAN missed 13 in covalent semiconductors, mostly silicon, by 0.11 eV on average (at worst 0.75 too low); 5 of H, Li and He in TiO₂, SnO₂ and In₂O₃ by 0.42 eV on average (at worst 1.15 too low); and 10 loosely measured ones, most in nitrides, by 0.43 eV on average (at worst 1.15 too low). HSE06 did about as well. None was of a halogen or in HfO₂, ZrO₂ or Al₂O₃, and a measured barrier can include trapping or be along a harder direction. The search can miss a lower form or path. A second one, with other random starts and twice the effort, moved 3 of 97 barriers by over 0.1 eV. VASP, on the same structures, came within 0.02 eV of 18 r²SCAN barriers of closed-shell defects in hosts with a gap, on average, and 0.11 at worst.", "migration_barrier_eV": {"r2SCAN": 0.78, "HSE06": 0.73}, "r2SCAN_barrier_is_for_travel": "in all three dimensions", "directions": {"about": "These are r²SCAN's as relaxed, and those by extent count from form A. Directions and planes are in the conventional cell, and stand for their equivalents, which together may span more dimensions than one path does. All but the lowest had a lighter search, and so are upper bounds.", "r2SCAN_barriers_by_extent_of_travel_eV": {"in all three dimensions": 0.78}}, "path": {"about": "Structures and energies here are r²SCAN's as relaxed, before the final single points, and energies count from form A. A letter stands for all of a form's copies by symmetry, and a hop may be taken either way. Up to five of the lowest forms are listed, with those on the path. Other atoms than those named may lie well off their sites.", "forms": {"A": {"r2SCAN_energy_eV": 0.0, "is": "Cr between the sites. Nearest to the guest are 4 P at 2.55 to 2.56 Å and 6 In at 3.04 to 3.06 Å."}}, "hops": [{"hop": 1, "between": ["A", "A"], "largest_moves": "Cr by 4.2 Å", "r2SCAN_energies_along_it_eV": [0.0, 0.2, 0.46, 0.67, 0.74, 0.78, 0.74, 0.67, 0.46, 0.2, 0.0], "is_the_highest": true}], "a_sequence_of_hops_that_repeats": [1], "at_the_highest_saddle": "Nearest to the guest are 4 In at 2.75 to 2.82 Å and 6 P at 2.75 to 3.08 Å."}, "r2SCAN_as_relaxed_by_sites_in_the_supercell_eV": {"64": 0.79, "216": 0.78, "64, for the larger cell's form and saddle": 0.79}, "structures": {"about": "The cells are the host's r²SCAN ones. The atoms are those within 4.5 Å of the guest, in Å from it, as r²SCAN relaxed them. The saddle needn't lie beside the lowest form.", "space_group": "F-43m (216)", "conventional_cell_ang": [[5.907, 0.0, 0.0], [0.0, 5.907, 0.0], [0.0, 0.0, 5.907]], "supercell_ang": [[0.0, -17.722, 0.0], [-17.722, 0.0, 0.0], [0.0, 0.0, -17.722]], "lowest_form": ["Cr 0.00 0.00 0.00", "P 1.48 -1.47 -1.47", "P -1.47 1.48 -1.47", "P -1.47 -1.47 1.48", "P 1.48 1.48 1.48", "In 0.00 0.00 -3.04", "In -3.05 0.00 0.01", "In 0.00 -3.05 0.01", "In 3.05 0.00 0.01", "In 0.00 3.05 0.01", "In 0.00 0.00 3.06"], "highest_saddle": ["Cr 0.00 0.00 0.00", "In -1.64 -1.48 -1.64", "P 0.00 -2.75 0.00", "In 1.64 -1.48 1.64", "In 1.58 1.74 -1.57", "In -1.57 1.74 1.58", "P -0.01 0.13 -2.90", "P -2.90 0.13 -0.01", "P 2.90 0.13 0.01", "P 0.01 0.13 2.90", "P 0.00 3.07 0.00"]}, "warnings_in_any_run_including_those_set_aside": {"cutoff_below_recommended": "The cutoff of 420 eV is below the recommended 500 eV."}, "run_times": ["a first look at one charge, with several r²SCAN relaxations side by side, in our DFT code (65 atoms): 1,759 s on 16 vCPUs (AMD EPYC).", "a stretch of the search, which is many r²SCAN relaxations and elastic bands, in our DFT code (65 atoms): 5,348 s on 16 vCPUs (AMD EPYC).", "r²SCAN single point, in our DFT code, 2 runs (65 atoms): 108 to 144 s each on 16 vCPUs (AMD EPYC).", "a stretch of the search, which is many r²SCAN relaxations and elastic bands, in our DFT code (217 atoms): 3,252 s on 32 vCPUs (Intel Xeon).", "r²SCAN single point, at the higher cutoff and on the finer mesh, in our DFT code, 2 runs (217 atoms): 457 to 502 s each on 32 vCPUs (AMD EPYC).", "relaxations in r²SCAN and then in HSE06, in our DFT code (65 atoms): 530 s on 16 vCPUs (AMD EPYC).", "elastic bands in r²SCAN and then in HSE06, with their ends' relaxations, in our DFT code (65 atoms): 1,647 s on 32 vCPUs (AMD EPYC).", "HSE06 single point, in our DFT code (65 atoms): 410 s on 16 vCPUs (AMD EPYC)."]}